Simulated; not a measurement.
{"formula": "PbCu2(TeO3)2Cl2", "space_group": "P2_1", "property": "band gap and magnetic moments under pressure", "method": {"name": "r²SCAN, from cells of slightly less and more volume with the shape and atoms relaxed, at 0 K", "program": "dft", "known_error": "In our tests of r²SCAN on nine mostly stiff crystals without moments, the gap's dE/d ln V was on average 1.0 eV from the measured one and its dE/dP 7 meV per GPa, though a soft crystal's error per GPa can be many times that, and those tests say nothing of a magnet's slopes."}, "notes": ["The slopes leave out spin–orbit coupling, which can change them.", "The remaining notes are on the crystal's structure and ground state.", "r²SCAN can choose the wrong magnetic order, or give one to a crystal that really has none."], "caution": "The crystal's structure or ground state is in some doubt; see the notes after the results.", "structure": {"cell": {"a": 7.265, "b": 7.304, "c": 8.318, "beta": 96.57}, "sites": [["Pb", "2a", 0.1268, 0, 0.059], ["Cu", "2a", 0.3182, 0.0065, 0.5882], ["Cu", "2a", 0.3606, 0.4879, 0.0876], ["Te", "2a", 0.1278, 0.3555, 0.3868], ["Te", "2a", 0.3536, 0.6295, 0.7682], ["Cl", "2a", 0.1007, 0.2379, 0.7712], ["Cl", "2a", 0.4514, 0.7234, 0.3803], ["O", "2a", 0.1308, 0.819, 0.6262], ["O", "2a", 0.1461, 0.3694, 0.1619], ["O", "2a", 0.1884, 0.1059, 0.3935], ["O", "2a", 0.2027, 0.652, 0.9414], ["O", "2a", 0.4593, 0.8688, 0.7593], ["O", "2a", 0.4629, 0.0536, 0.0609]], "relaxed_in": "r²SCAN", "starting_structure": "a calculated one from the Materials Project"}, "values": {"gap_slope_with_pressure_meV_per_GPa": -43.8, "gap_slope_with_log_volume_eV": 2.04, "least_direct_gap_slope_with_log_volume_eV": 1.61, "log_moment_slope_with_log_volume": 0.11, "hydrostatic_bulk_modulus_GPa": 46.5}, "ground_state": {"method": "r²SCAN", "program": "dft", "energy_above_hull_meV_per_atom": 0, "band_gap_eV": 1.4, "band_gap_with_spin_orbit_eV": 1.38, "magnetic_order": "antiferromagnetic"}, "notes_on_the_results": {"notes": ["With 2% less and more volume (steps of 0.02 in ln V), and the shape and atoms relaxed, in the same magnetic order, the pressure changes by +1.01 and −0.85 GPa, which is a bulk modulus of 46.5 GPa. Each 1% of volume changes a by 0.27%, b by 0.45% and c by 0.27%, and the angles too.", "The r²SCAN gap changes by −41 meV when squeezed and by +40 meV when stretched, so dE/d ln V is 2.04 eV and dE/dP is −43.8 meV per GPa.", "The least direct gap changes by −34 meV when squeezed and by +30 meV when stretched, so its dE/d ln V is 1.61 eV and its dE/dP is −34.5 meV per GPa.", "The integral of the spin density's size, which is 0.15 μB per atom, changes by −0.22% when squeezed and by +0.20% when stretched, so d ln m/d ln V is 0.11.", "The remaining notes are on the crystal's structure and ground state.", "Without a U, the gap in r²SCAN of a compound with moments on an open d shell can be several times too narrow."]}, "run_times": {"this_property": ["r²SCAN relaxation in a fixed cell, 7 runs (52 atoms, 48 k-points, spin-polarised): from 4.2 min (4 steps) to 6.3 min (6 steps) on 16 vCPUs, summing to 37 min.", "r²SCAN single point with band energies, 3 runs (52 atoms, 48 k-points, bands at 22 k-points, spin-polarised): 82 s to 1.8 min each on 16 vCPUs (AMD EPYC), summing to 4.7 min.", "Together these used 11 vCPU-hours."]}}